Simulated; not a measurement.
{"title": "CH₃* → CH₃(g), at a surface As adatom on GaAs(111)B-2×2", "sort": "desorption of a radical", "process": "epitaxy on GaAs from the vapour, or its doping, pretreatment or contamination", "equation": "CH₃* → CH₃(g)", "surface": "GaAs(111)B-2×2: one As trimer and one rest atom in each 2×2 unit. It is clean but for the reacting site. The site is two atoms of one trimer (As and As), of which the first bears CH₃ and the second nothing. The step takes place at the first of those two atoms. In the equation, * marks a group on the surface.", "series": [{"series": "desorption of a radical, as the face changes (reaction: CH₃* → CH₃(g); crystal: GaAs; cover of the other sites: none; other atom's group: nothing)", "what_changes": "the face", "here": "(111)B-2×2, at a surface As adatom"}, {"series": "desorption of a radical, as the reaction changes (crystal: GaAs; face: (111)B-2×2; cover of the other sites: none; other atom's group: nothing; at a surface As adatom)", "what_changes": "the reaction", "here": "CH₃* → CH₃(g)"}, {"series": "desorption of a radical, as the crystal changes (reaction: CH₃* → CH₃(g); face: (111)B-2×2; cover of the other sites: none; other atom's group: nothing; at a surface As adatom)", "what_changes": "the crystal", "here": "GaAs"}], "method": {"slab": "The slab has 6 atomic layers, and was built at the bulk's r²SCAN+rVV10 lattice constants. Its lowest two layers are held, as is the underside's ending of H on three dangling bonds in four and AsH₃ on the fourth. The top's reconstruction and cover were chosen, and weren't tested against others. For this record DFT relaxed all but the 45 held atoms of the slab's 106 (Ga₃₆As₄₈CH₂₁), in a periodic cell of 13.83 by 13.83 Å at 60° (1.66 nm²) that is 27.5 Å high.", "dft": "Plane-wave PAW DFT in our DFT code, with a cutoff of 510 eV (around which the plane waves fade out), a 2×2 mesh of k-points shifted from Γ by 0.5 and 0.5 of a step, Gaussian smearing of 0.02 eV and a dipole correction. Each gas is one molecule in a box, at the same cutoff. Structures were converged on r²SCAN+rVV10's own forces, to 0.03 eV/Å unless a doubt says otherwise, by our optimiser, in which a learned potential only chooses the next point. Each energy is then a single point with a search for lower electronic states, magnetic ones included. The values in HSE06-D3(BJ), rev-vdW-DF2, RPBE and ωB97M-V are such single points on r²SCAN+rVV10's structures, and not those methods' own minima or saddles. RPBE has no dispersion term, so can put a state that dispersion binds, as it does a large adsorbed molecule, far too high.", "search": "Where a state's sites or forms were searched, that was done with the potential PET-MAD (PET-MAD-S 1.6, learned from r²SCAN without spin), with D3(BJ) added. DFT relaxed the lowest few, and its lowest is given, passing over any that were seen to have split or swapped atoms. A lower form may exist."}, "known_errors": ["Too few measurements were found to check this sort of step. Against the measured barrier to methyl's desorption from GaAs(001), whose face and coverage needn't be ours, r²SCAN+rVV10 was 0.37 eV too low (19% of its size). On the same structures the error was 0.26 eV (13%) in HSE06-D3(BJ), 0.36 eV (18%) in rev-vdW-DF2, 0.74 eV (38%) in RPBE.", "On our structures, mostly of non-metals, VASP's single points repeated 133 of r²SCAN+rVV10's barriers to 0.008 eV on average (1% of their mean size), and 159 reaction energies to 0.012 eV (1%). A finer k-mesh moved such values by under 0.01 eV on average (under 1%), and by 0.17 eV at most.", "Energies are electronic ones, extrapolated to no smearing, with no zero-point, thermal or entropy terms and no spin–orbit coupling. They hold for this slab and coverage, and the slab's size wasn't varied for this case."], "values": [{"quantity": "desorption energy", "definition": "The energy that it takes to break the As–C bond and carry the radical to the gas, with the surface relaxed before and after. No path between the two was calculated.", "eV": {"r²SCAN+rVV10": 0.83, "HSE06-D3(BJ)": 0.9, "rev-vdW-DF2": 0.94, "RPBE": 0.66}, "agreement": "The slab's 3 methods with dispersion agree on the sign, and span 0.11 eV, or 13% of r²SCAN+rVV10's value. RPBE, without dispersion, has the same sign as r²SCAN+rVV10."}], "states": {"about": "All of these are r²SCAN+rVV10's, unless a key names another method. An atom's number is its place in the cell, and a bonded neighbour is any atom within about 1.3 times the sum of the covalent radii, which at a saddle can be a mere contact. Bader's charges are left out where their basins were doubtful, and on a slab with covalent bonds between like atoms, where their signs can mislead. Löwdin's are on another scale, and are too positive by the electrons that their orbitals miss, as their mean shows. Atoms' moments are Hirshfeld's. A slab's gap and edges are those of the whole thin slab at its k-points, surface states and underside included, so they aren't the material's own. Those points omit Γ, so they can overstate even the slab's gap, and serve only to compare states. Where a molecule has no bound empty level, its LUMO is a state of its box. The dipole is the whole cell's, and is positive where its positive end is on top.", "each": [{"state": "the surface before", "formula": "Ga₃₆As₄₈CH₂₁", "forms_relaxed_by_dft": 2, "bonded_neighbours_Å": {"As97": "C103 1.99, As98 2.45, As99 2.45", "C103": "H104 1.09, H106 1.09, H105 1.09, As97 1.99"}, "loewdin_charges_e": {"As97": 0.29, "C103": -0.62, "mean of all atoms": 0.03}, "moments_muB": {"cell": 1.0, "As4": 0.52}, "gap_eV": {"r²SCAN+rVV10": 0.83, "HSE06-D3(BJ)": 1.22}, "band_edges_from_the_vacuum_eV": {"r²SCAN+rVV10": {"highest_filled": -4.92, "lowest_empty": -4.08}, "HSE06-D3(BJ)": {"highest_filled": -5.13, "lowest_empty": -3.91}}, "dipole_e_Å": -1.26, "positions_Å": "As97 8.82 3.32 18.86; As98 10.95 4.50 18.57; As99 8.79 5.75 18.56; C103 8.79 3.30 20.86; H104 9.27 4.18 21.27; H105 7.75 3.26 21.17; H106 9.31 2.40 21.19"}, {"state": "the surface after", "formula": "Ga₃₆As₄₈H₁₈", "forms_relaxed_by_dft": 2, "bonded_neighbours_Å": {"As97": "As4 2.45, As98 2.48, As99 2.49"}, "loewdin_charges_e": {"As97": 0.08, "mean of all atoms": 0.03}, "gap_eV": {"r²SCAN+rVV10": 1.77, "HSE06-D3(BJ)": 2.16}, "band_edges_from_the_vacuum_eV": {"r²SCAN+rVV10": {"highest_filled": -5.3, "lowest_empty": -3.53}, "HSE06-D3(BJ)": {"highest_filled": -5.48, "lowest_empty": -3.32}}, "dipole_e_Å": -1.54, "positions_Å": "As4 8.11 2.07 16.18; As97 8.51 2.75 18.50; As98 10.66 4.00 18.50; As99 8.51 5.24 18.50"}, {"state": "CH₃ in the gas", "formula": "CH₃", "bonded_neighbours_Å": {"C1": "H4 1.08, H3 1.08, H2 1.08"}, "loewdin_charges_e": {"C1": -0.48, "mean of all atoms": 0.04}, "moments_muB": {"molecule": 1.0, "C1": 0.82}, "homo_lumo_gap_eV": {"r²SCAN+rVV10": 3.84, "HSE06-D3(BJ)": 4.4}}]}, "run_times": ["relaxations with the learned potential PET-MAD and D3(BJ), 2 runs (102 to 106 atoms): 36 to 42 s each on 8 vCPUs (Intel Xeon).", "r²SCAN+rVV10 relaxation in our DFT code, with the learned potential PET-MAD choosing the steps, 2 runs (106 atoms): 928 to 1,021 s each on 32 vCPUs (Intel Xeon).", "r²SCAN+rVV10 single point in our DFT code, with a search for lower electronic states, 2 runs (106 atoms): 298 to 535 s each on 32 vCPUs (AMD EPYC, Intel Xeon).", "rev-vdW-DF2 single point in our DFT code, with a search for lower electronic states (106 atoms): 424 s on 32 vCPUs (Intel Xeon).", "RPBE single point in our DFT code, with a search for lower electronic states (106 atoms): 290 s on 32 vCPUs (AMD EPYC).", "HSE06-D3(BJ) single point in our DFT code, with a search for lower electronic states (106 atoms): 2,038 s on 60 vCPUs (Intel Xeon).", "r²SCAN+rVV10 relaxation in our DFT code, with the learned potential PET-MAD choosing the steps, 2 runs (102 atoms): 153 to 184 s each on 16 vCPUs (Intel Xeon).", "r²SCAN+rVV10 single point in our DFT code, with a search for lower electronic states, 2 runs (102 atoms): 279 to 321 s each on 16 vCPUs (AMD EPYC, Intel Xeon).", "rev-vdW-DF2 single point in our DFT code, with a search for lower electronic states (102 atoms): 183 s on 16 vCPUs (Intel Xeon).", "RPBE single point in our DFT code, with a search for lower electronic states (102 atoms): 136 s on 16 vCPUs (AMD EPYC).", "HSE06-D3(BJ) single point in our DFT code, with a search for lower electronic states (102 atoms): 1,056 s on 32 vCPUs (Intel Xeon).", "ωB97M-V single point in our DFT code, with a search for lower electronic states (102 atoms): 4,492 s on 32 vCPUs (Intel Xeon).", "r²SCAN+rVV10 relaxation of a molecule in our DFT code, with the learned potential PET-MAD choosing the steps (4 atoms): 38 s on 8 vCPUs (AMD EPYC).", "r²SCAN+rVV10 single point of a molecule in our DFT code, with a search for lower electronic states (4 atoms): 19 s on 8 vCPUs (AMD EPYC).", "rev-vdW-DF2 single point of a molecule in our DFT code, with a search for lower electronic states (4 atoms): 12 s on 8 vCPUs (AMD EPYC).", "RPBE single point of a molecule in our DFT code, with a search for lower electronic states (4 atoms): 8 s on 8 vCPUs (AMD EPYC).", "HSE06-D3(BJ) single point of a molecule in our DFT code, with a search for lower electronic states (4 atoms): 12 s on 8 vCPUs (AMD EPYC).", "ωB97M-V single point of a molecule in our DFT code, with a search for lower electronic states (4 atoms): 27 s on 8 vCPUs (AMD EPYC)."]}